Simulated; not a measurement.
{"formula": "SrFe2(PO4)2·2H2O", "space_group": "C2/m", "property": "relaxed structure and formation energy", "method": {"name": "r²SCAN+U (U = 2.5 eV on Fe)", "program": "dft", "known_error": "On oxides and halides with a U in our tests, it missed measured formation enthalpies by 0.03 eV per atom and volumes by 1% on average. Its competing phases and elements may have used any of our builds. Put on one zero, their energies agreed within 0.13 meV per atom in nine of ten, but about one magnetic run in fifty ended in another state."}, "notes": ["A learned potential took the relaxation's first steps, and DFT finished it. No distortion of lower symmetry was looked for, except any that an order of spins or orbitals brings, so the crystal may be unstable against one.", "The hull is built from a list of measured and predicted phases of these elements, in the same method. Most of those were relaxed by a learned potential and then loosely by DFT, which in a few left the potential's cell as it was.", "The energies of the metals with a U, and of O₂, F₂ and Cl₂, each have a shift that is fitted to measured formation enthalpies.", "The formation energy leaves out zero-point energy, which matters with so much hydrogen.", "A label such as H1 counts that element's sites, in the structure's order.", "Our list of phases has no other structure of this formula, so none was compared.", "Its gap is called direct or indirect in the zone of the magnetic cell, which is twice as large as the crystal's primitive cell and folds its bands.", "In our tests on oxides, the gap in r²SCAN with a U missed measured ones by 0.5 eV on average, and was about as often too wide as too narrow.", "r²SCAN+U can choose the wrong magnetic order, or give one to a crystal that really has none."], "caution": "Some of these results are doubtful; see the notes after them.", "structure": {"cell": {"a": 8.97, "b": 6.174, "c": 7.582, "beta": 115.25}, "sites": [["Sr", "2a", 0, 0, 0], ["Fe", "4f", 0.25, 0.25, 0.5], ["H", "4i", 0.0679, 0, 0.6377], ["H", "4i", 0.2469, 0, 0.7931], ["P", "4i", 0.4122, 0, 0.218], ["O", "4i", 0.1778, 0, 0.6444], ["O", "4i", 0.2915, 0, 1.0033], ["O", "4i", 0.3037, 0, 0.3336], ["O", "8j", 0.0222, 0.2944, 0.2677]], "relaxed_in": "r²SCAN+U (U = 2.5 eV on Fe)", "before_relaxation": {"source": "a calculated one from the Open Quantum Materials Database", "space_group": "C2/m", "cell": {"a": 8.937, "b": 6.013, "c": 7.438, "beta": 114}, "sites": [["Sr", "2a", 0, 0, 0], ["Fe", "4f", 0.25, 0.25, 0.5], ["H", "4i", 0.0692, 0, 0.6388], ["H", "4i", 0.2509, 0, 0.801], ["P", "4i", 0.4106, 0, 0.2134], ["O", "4i", 0.1805, 0, 0.6444], ["O", "4i", 0.2902, 0, 0.9968], ["O", "4i", 0.2981, 0, 0.3308], ["O", "8j", 0.0176, 0.2878, 0.2632]]}}, "values": {"formation_energy_eV_per_atom": -2.064, "energy_above_hull_meV_per_atom": 19, "band_gap_eV": 3.46, "gap_is_direct": true, "least_direct_gap_eV": 3.46, "density_g_per_cm3": 3.72, "volume_Å3_per_atom": 9.99, "magnetic_order": "antiferromagnetic", "kind_of_order_is_decided_in_this_method": true, "net_moment_μB_per_formula_unit": 0.0, "dimensions_of_bonding": 3, "is_polar": false, "nearest_neighbours_Å": {"H–O": 0.97, "P–O": 1.52, "Fe–O": 2.07, "Sr–O": 2.6}, "neighbours": {"Sr": "8 O (2 at 2.60, 4 at 2.67 and 2 at 2.82 Å)", "Fe": "6 O (2 at 2.07, 2 at 2.15 and 2 at 2.17 Å) [FeO₆ octahedron, angles 83 to 97°]", "H1": "1 O at 0.97 Å, facing 2 O at 2.23 Å (O–H···O 119°)", "H2": "1 O at 1.03 Å, facing 1 O at 1.47 Å (O–H···O 161°)", "P": "4 O (1 at 1.52, 2 at 1.55 and 1 at 1.56 Å)", "O1": "2 H at 0.97 and 1.03 Å (101° apart) and 2 Fe at 2.15 Å (Fe–O–Fe 92°)", "O2": "1 H at 1.47 Å (bonded to another atom), 1 P at 1.52 Å and 1 Sr at 2.60 Å", "O3": "1 P at 1.56 Å, 2 Fe at 2.17 Å and 1 Sr at 2.82 Å", "O4": "1 P at 1.55 Å, 1 Fe at 2.07 Å (P–O–Fe 128°) and 1 Sr at 2.67 Å"}, "shortest_distances_of_other_pairs_Å": {"Fe–Fe": 3.09, "Sr–Fe": 3.81}, "lowest_mixture_of_other_formulas": [{"formula": "Fe3(PO4)2·4H2O", "space_group": "P2_1/c", "share_of_atoms": 0.658, "formation_energy_eV_per_atom": -1.663, "structure_is_from": "the Materials Project"}, {"formula": "Sr3(PO4)2", "space_group": "R-3m", "share_of_atoms": 0.171, "formation_energy_eV_per_atom": -3.253, "structure_is_from": "the Materials Project"}, {"formula": "SrFe2(PO4)2", "space_group": "P2_1/c", "share_of_atoms": 0.171, "formation_energy_eV_per_atom": -2.526, "structure_is_from": "the Materials Project"}], "energy_above_that_mixture_meV_per_atom": 19}, "notes_on_the_results": {"notes": ["Through its 8 O, Sr shares edges with 4 Fe and 2 P, and corners with 4 P. Through its 6 O, Fe shares edges with 2 Sr and 2 Fe, and corners with 4 P. Through its 4 O, P shares an edge with 1 Sr, and corners with 2 Sr and 4 Fe.", "The formation energy is relative to fcc Sr (ferromagnetic in r²SCAN, unlike the real metal; the moments lower that metal by about 8 meV per Sr atom), Fe's fitted energy, H₂ molecules, black P (measured enthalpies usually start from red P or else from white P, which lies higher) and O₂'s fitted energy.", "Occupations of the d shells' natural orbitals, out of 1 for each spin, with U = 2.5 eV on Fe: Fe, majority 1.00 × 4, 0.99 and minority 0.99, 0.12, 0.08, 0.03, 0.02.", "The electrons with a U may settle in several states, and this is the lowest that a search found in this cell."]}, "run_times": {"relaxation_and_ground_state": ["The learned potential PET-OMat, first guess at the structure, which DFT may not use (19 atoms): 11 s on 4 vCPUs (AMD EPYC).", "r²SCAN+U single point, 9 runs (19 atoms): from 7 s (45 k-points, light settings) to 41 s (60 k-points, spin-polarised) on 4 vCPUs (Intel Xeon), summing to 3.1 min.", "r²SCAN+U single point, 13 runs (spin-polarised): from 7 s (38 atoms, 18 k-points, light settings) to 52 s (38 atoms, 120 k-points) on 16 vCPUs, summing to 3.8 min.", "r²SCAN+U search for the lowest filling of the orbitals, 2 runs (spin-polarised, light settings): 44 s (38 atoms, 9 k-points) and 59 s (19 atoms, 16 k-points) on 4 vCPUs (Intel Xeon).", "r²SCAN+U relaxation (19 atoms, 60 k-points, spin-polarised, 8 steps): 26 s on 16 vCPUs (Intel Xeon).", "r²SCAN+U single point with band energies, 2 runs (38 atoms, 120 k-points, spin-polarised): 45 s (bands at 5 k-points) and 57 s (bands at 78 k-points) on 16 vCPUs (Intel Xeon).", "Together these used 1.9 vCPU-hours."]}}